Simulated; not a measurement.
{"formula": "YAg2Zn5", "space_group": "Immm", "property": "relaxed structure and formation energy", "method": {"name": "r²SCAN", "program": "dft", "known_error": "On alloys and other crystals with few anions or none in our tests, it missed measured formation enthalpies by 0.05 eV per atom and volumes by 1.5% on average. Its competing phases and elements may have used any of our builds. Put on one zero, their energies agreed within 0.13 meV per atom in nine of ten, but about one magnetic run in fifty ended in another state."}, "notes": ["A learned potential took the relaxation's first steps, and DFT finished it. No distortion of lower symmetry was looked for, except any that an order of spins or orbitals brings, so the crystal may be unstable against one.", "The hull is built from a list of measured and predicted phases of these elements, in the same method. Most of those were relaxed by a learned potential and then loosely by DFT, which in a few left the potential's cell as it was.", "In our tests the cohesive energies of 22 transition metals missed by 0.4 eV per atom on average, and a compound carries its elements' errors in proportion.", "The states at the Fermi level are averaged over about 0.1 eV.", "A label such as Zn1 counts that element's sites, in the structure's order.", "The formation energy is relative to hcp Y (ferromagnetic in r²SCAN, unlike the real metal; the moments lower that metal by about 40 meV per Y atom), fcc Ag and hcp Zn.", "Our list of phases has no other structure of this formula, so none was compared."], "structure": {"cell": {"a": 3.689, "b": 7.276, "c": 10.507}, "sites": [["Y", "2a", 0, 0, 0], ["Ag", "4j", 0.5, 0, 0.2464], ["Zn", "2d", 0.5, 0, 0.5], ["Zn", "8l", 0, 0.1933, 0.3748]], "relaxed_in": "r²SCAN", "before_relaxation": {"source": "a calculated one from the Alexandria database", "space_group": "Immm", "cell": {"a": 3.865, "b": 7.22, "c": 10.536}, "sites": [["Y", "2a", 0, 0, 0], ["Ag", "4j", 0.5, 0, 0.2476], ["Zn", "2d", 0.5, 0, 0.5], ["Zn", "8l", 0, 0.1929, 0.3759]]}}, "values": {"formation_energy_eV_per_atom": -0.162, "energy_above_hull_meV_per_atom": 102, "cohesive_energy_eV_per_atom": 2.31, "band_gap_eV": 0.0, "states_at_fermi_level_per_eV_per_atom": 0.36, "unenhanced_sommerfeld_coefficient_mJ_per_K2_per_mol_of_atoms": 0.86, "density_g_per_cm3": 7.44, "volume_Å3_per_atom": 17.62, "magnetic_order": "none", "dimensions_of_bonding": 3, "is_polar": false, "nearest_neighbours_Å": {"Ag–Zn": 2.57, "Y–Ag": 3.18}, "neighbours": {"Y": "4 Ag at 3.18 Å, 8 Zn at 3.18 Å and 2 Y at 3.69 Å [2 more Zn at 3.64 Å]", "Ag": "7 Zn (2 at 2.57, 1 at 2.66 and 4 at 2.68 Å) and 2 Y at 3.18 Å", "Zn1": "2 Ag at 2.66 Å and 8 Zn at 2.67 Å", "Zn2": "3 Ag (1 at 2.57 and 2 at 2.68 Å), 4 Zn (1 at 2.63, 2 at 2.67 and 1 at 2.81 Å) and 2 Y at 3.18 Å"}, "shortest_distances_of_other_pairs_Å": {"Ag–Ag": 3.69}, "lowest_mixture_of_other_formulas": [{"formula": "Y2Ag2Zn15", "space_group": "R-3m", "share_of_atoms": 0.693, "formation_energy_eV_per_atom": -0.268, "structure_is_from": "Alexandria"}, {"formula": "Y2Ag4Zn3", "space_group": "Fmmm", "share_of_atoms": 0.234, "formation_energy_eV_per_atom": -0.333, "structure_is_from": "Alexandria"}, {"formula": "Ag", "share_of_atoms": 0.073}], "energy_above_that_mixture_meV_per_atom": 102}, "notes_on_the_results": {"notes": ["No lower state came from starting with parallel or opposed spins."]}, "run_times": {"relaxation_and_ground_state": ["The learned potential PET-MAD, first guess at the structure, which DFT may not use (8 atoms): 15 s on 4 vCPUs (AMD EPYC).", "r²SCAN single point, 8 runs (8 atoms): from 10 s (288 k-points, light settings) to 22 s (288 k-points, spin-polarised, light settings) on 4 vCPUs (Intel Xeon), summing to 2.2 min.", "r²SCAN single point, 4 runs (16 atoms, spin-polarised, light settings): from 7 s (144 k-points) to 20 s (160 k-points) on 16 vCPUs, summing to 50 s.", "r²SCAN relaxation, 2 runs (8 atoms): 7 s (288 k-points, 5 steps) and 16 s (675 k-points, 6 steps) on 16 vCPUs (AMD EPYC).", "r²SCAN single point with band energies (8 atoms, 324 k-points, bands at 269 k-points): 9 s on 16 vCPUs (AMD EPYC).", "Together these used 32 vCPU-minutes."]}}